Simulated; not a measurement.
{"formula": "Rb3YF6", "space_group": "I4/mmm", "property": "orbital make-up of the electronic states", "method": {"name": "r²SCAN, with Löwdin's projections of the states", "program": "our DFT code", "known_error": "In our tests on 61 crystals, our DFT code and VASP agreed within 0.05 eV on a centre and 1 point on a share nine times in ten, but another choice of orbitals often changes a share by 10 to 60% of itself, and typically moves a centre by 0.1 eV, or by 0.3 for an early metal's d and 0.7 for a metal's p."}, "notes": ["Our DFT code projects the states on free atoms' orbitals, made orthogonal by Löwdin's method, and our own script averages over energy, so counts and shares are approximate.", "A shell's centre is the mean energy of the middle 80% of its filled states, over all its element's atoms, and its marks are the means around their 10% and 90% points. Its count includes its share of the bonds, so a formally empty shell has one too.", "What a shell has below the lowest energy that is counted, as in the 2s bands of N, O and F, is left out, so its count can be short.", "Energies are from the valence-band top, and states are counted down to −12 eV, or −17 for Rb 4p. A shell may have gaps between its marks, so its centre is a mean and needn't be a level. Weight in a distant band can pull a mark far out, and the centre too.", "The shares of the highest filled and the lowest empty state are means over any states that are degenerate with them. Those within 0.3 eV can differ, since a flatter band nearby can outweigh that state.", "The d shell of Y is wide enough to take in part of the neighbours' states, so its weight in the filled states can be too high.", "These states are calculated without spin–orbit coupling, which would split Rb 4p.", "The remaining notes are on the crystal's structure and ground state.", "A real form can lie above another if it is made at high pressure or temperature. DFT can also misrank two forms, as r²SCAN puts rutile above anatase, and hcp Co above bcc.", "The gap of a halide in r²SCAN is typically 25 to 35% too narrow, by our tests."], "caution": "Some of these results are doubtful; see the notes after them.", "values": {"filled_shells": {"Rb 4p": {"electrons_per_atom": 6.0, "centre_eV": -7.74, "lower_mark_eV": -8.3, "upper_mark_eV": -7.4}, "Y 4d": {"electrons_per_atom": 1.0, "centre_eV": -1.51, "lower_mark_eV": -1.9, "upper_mark_eV": -1.2}, "F 2p": {"electrons_per_atom": 5.7, "centre_eV": -0.94, "lower_mark_eV": -1.7, "upper_mark_eV": -0.3}}, "shares_within_0.3_eV_of_the_valence_band_top_percent": {"F 2p": 97, "the rest": 3}, "shares_within_0.3_eV_of_the_conduction_band_bottom_percent": {"F 2p": 1, "the rest": 99}, "shares_of_the_highest_filled_state_percent": {"F 2p": 97, "the rest": 3}, "shares_of_the_lowest_empty_state_percent": {"the rest": 100}}, "structure": {"cell": {"a": 6.993, "c": 9.604}, "sites": [["Rb", "2a", 0, 0, 0], ["Rb", "4d", 0, 0.5, 0.25], ["Y", "2b", 0, 0, 0.5], ["F", "4e", 0, 0, 0.2707], ["F", "8j", 0.1927, 0.5, 0]], "relaxed_in": "r²SCAN", "starting_structure": "a calculated one from the Materials Project"}, "ground_state": {"method": "r²SCAN", "program": "our DFT code", "energy_above_hull_meV_per_atom": 113, "magnetic_order": "none"}, "notes_on_the_results": {"notes": ["The highest energy at which Rb 4p holds most of the states is −7.30 eV, and the next band begins 5.20 eV above that.", "The rest of the states lies in shells that aren't named, such as most elements' outer s, or in no orbital, as between the atoms. At the conduction-band bottom it is so large that the named shells are a poor description. Most metals' empty p shells aren't projected on, so their neighbours' counts and shares take in part of that weight.", "The remaining notes are on the crystal's structure and ground state.", "Another structure of this formula, one built by analogy with a form of K₃YF₆, in space group P2_1/c, lies 103 meV per atom below the crystal."]}, "run_times": {"this_property": ["Our DFT code, r²SCAN single point with density of states (10 atoms, 5×5×5 k-mesh, 11×11×11 k-mesh for the density of states): 10 s on 16 vCPUs (AMD EPYC)."]}}